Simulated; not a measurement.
{"formula": "Sc2RhGa3", "space_group": "Fmmm", "property": "electric field gradients and quadrupole couplings", "method": {"name": "r²SCAN", "program": "dft", "known_error": "In our tests on 74 crystals, 83 quadrupole couplings of various elements lay typically 10% from the measured ones, and within 25% four times in five, though small ones can be far off."}, "notes": ["The gradients are for atoms at rest. Vzz is the tensor's principal value of largest size. A coupling is the size of eQVzz/h, for the isotope's tabulated quadrupole moment Q (Stone, IAEA, INDC(NDS)-0833, 2021). A site's number counts its element's sites in the structure's order."], "caution": "Some of these results are doubtful; see the notes after them.", "values": {"sites": {"Sc1": {"Vzz_1e21_V_per_m2": 1.92, "asymmetry": 0.17, "isotope": "45Sc", "quadrupole_coupling_size_MHz": 10.2, "highest_NQR_line_MHz": 2.19}, "Sc2": {"Vzz_1e21_V_per_m2": 2.12, "asymmetry": 0.23, "isotope": "45Sc", "quadrupole_coupling_size_MHz": 11.3, "highest_NQR_line_MHz": 2.4}, "Rh": {"Vzz_1e21_V_per_m2": 12.2, "asymmetry": 0.16}, "Ga1": {"Vzz_1e21_V_per_m2": 9.69, "asymmetry": 0.54, "Vzz_axis": "along a", "isotope": "69Ga", "quadrupole_coupling_size_MHz": 40.1, "highest_NQR_line_MHz": 21.0}, "Ga2": {"Vzz_1e21_V_per_m2": 9.42, "asymmetry": 0.65, "Vzz_axis": "along a", "isotope": "69Ga", "quadrupole_coupling_size_MHz": 38.9, "highest_NQR_line_MHz": 20.8}}}, "structure": {"cell": {"a": 6.326, "b": 8.696, "c": 14.945}, "sites": [["Sc", "8f", 0.25, 0.25, 0.25], ["Sc", "8g", 0.2426, 0, 0], ["Rh", "8i", 0, 0, 0.1637], ["Ga", "8i", 0, 0, 0.3312], ["Ga", "16m", 0, 0.2494, 0.0839]], "relaxed_in": "r²SCAN", "starting_structure": "a calculated one from the Alexandria database"}, "ground_state": {"method": "r²SCAN", "program": "dft", "energy_above_hull_meV_per_atom": 62, "magnetic_order": "none"}, "notes_on_the_results": {"notes": ["By Löwdin's projections, Ga1's p orbital along the axis of Vzz holds 0.76 electrons, and the two across it 0.86 each on average; Ga2's p orbital along the axis of Vzz holds 0.71 electrons, and the two across it 0.87 each on average. These counts move charge from anions to cations, so they compare only between sites with like neighbours, and to about 0.03 electron. In our tests an imbalance of under 0.2 electron followed the gradient poorly.", "At Sc1, Sc2 and Rh, a coarser mesh of k-points may change the gradient by up to a quarter, or by 0.04 × 10²¹ V/m² where it is small.", "The remaining notes are on the crystal's structure and ground state.", "Another structure of this formula, one from OQMD in space group P6_3/mmc, lies 26 meV per atom below the crystal."]}, "run_times": {"this_property": ["r²SCAN single point with electric field gradients, 2 runs (12 atoms): 10 s (504 k-points) and 23 s (1,008 k-points) on 16 vCPUs (Intel Xeon).", "r²SCAN single point (12 atoms, 504 k-points): 10 s on 16 vCPUs (AMD EPYC).", "Together these used 11 vCPU-minutes."]}}